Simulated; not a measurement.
{"pair": "Li–Ta", "atomic_numbers": [3, 73], "series": ["Short-range repulsion between Li and another atom", "Short-range repulsion between Ta and another atom"], "about": "The energy of two neutral atoms as they're pushed together, over that of the separate atoms in the same method. It sets how an ion scatters and slows in plasma etching, sputtering and implantation. Each value is that of the lowest electronic state found with the nuclei at rest. A real collision can be too fast to stay in that state, and can eject electrons, and in a solid the neighbours change the last few eV.", "method": "All-electron calculations in PySCF, spin-unrestricted, with scalar relativity (spin-free X2C), Gaussian nuclei, density fitting and no spin–orbit coupling. The basis is Dyall's uncontracted all-electron triple-zeta one, to which we added even-tempered diffuse functions, and d and f functions in its gaps. It has no counterpoise correction. Of the functionals, r²SCAN is the main one, and only ωB97M-V has a term for dispersion.", "search": "At each distance r²SCAN searched the spins and the numbers of filled σ, π, δ and φ orbitals, in the like double-zeta basis, with real orbitals and the symmetry C2v. It moved one electron at a time, tried the neighbouring distances' configurations and orbitals, and tried opposite spins on the two atoms. The other methods ranked up to twelve of its configurations within 2 eV of its lowest, in that basis. Its own lowest few and each of theirs were then run in the triple-zeta basis, where each method gives its lowest. They all start from r²SCAN's orbitals, so they can miss a state that it puts higher or lacks, as where Hartree–Fock would part the two spins further, or slide into another of the same symmetry. No solution's stability was tested, so one may be a saddle point, and too high. For each free atom, up to eight within 2 eV were run in every method. A d-block atom was also run from every high-spin filling of its s and d orbitals, and of their hybrids. Under about 100 eV, Hartree–Fock then made a like search of its own for the pair, and gives the lower of its two results. MP2 and CCSD(T) weren't run on that search's states.", "correlated_methods": "CCSD(T) is unrestricted MP2 in the triple-zeta basis, plus the difference between CCSD(T) and MP2 in the double-zeta one, without its highest empty orbitals. For the pair it's the lowest over the configurations that are lowest in r²SCAN, ωB97M-V or MP2. A run with an amplitude over 0.6 has broken down, and isn't counted, for the pair or for an atom. CCSD(T) also needs the same Hartree–Fock determinant in both bases. So under 100 eV it isn't given where a jump in the difference between their MP2 correlation energies suggests otherwise, as at about 0.2% of points. MP2 and CCSD(T) correlate the outer 30 of the 76 electrons, and are given only at distances where a gap still lies between those and the rest. In MP2 tests of four heavy pairs that freeze shallow shells, that raised the repulsion by up to 4% at 20 to 110 eV, and by up to 16% at a few eV.", "formulas": "ZBL, Kr–C and Molière aren't calculations of this pair. They're the general screened Coulomb formulas that simulators of sputtering and implantation use, with the last two on Firsov's screening length, as in SDTrimSP's manual (Mutzke et al., report IPP 2019-02).", "numerical_checks": "A sample of 89 pairs was searched again, about twice as widely. Atoms with open d shells are the hardest to search, and there is one such atom in 39 of those pairs, and two in 14. Of the sample's 1845 distances, the second search was over 0.05 eV lower at 5 (at worst by 0.08 eV, for Mg–La at 2.2 Å, or 4% of its energy of 2.11 eV), and the first at 4 (at worst by 0.12 eV, for Br–Zr at 2 Å, or 7.1% of its energy of -1.67 eV). At 24 test geometries of 12 pairs, a much finer grid, exact integrals on the same density, and dropping fewer nearly dependent functions each moved r²SCAN's repulsion by at most 0.004 eV, and at most 0.7%.", "lab_check": "This sort of pair hasn't been checked against measurements, which we have only for pairs of noble gases. Pairs of noble gases missed our check against 26 curves of 14 pairs, which were fitted to the scattering of fast beams between 1954 and 1974, and mostly come from one review (Leonas, Sov. Phys. Usp. 15, 266 (1973)). At the middles of those curves, from 0.4 to 78 eV, r²SCAN's closest approach is off by a mean 5.4% (the mark was 5%, the signed mean is +3.7% and the worst 13%), CCSD(T)'s by 5.4% and the ZBL formula's by 9.7%. In its changes between pairs, of a mean 0.61 Å, r²SCAN is off by 21% (the mark was a third), with the right sign in 219 of the 222 over 0.1 Å.", "doubts": ["All the methods lack spin–orbit coupling, which is strong in Ta. In rough tests of six pairs with W, Pt, Pb or Bi (smeared r²SCAN without spin, in the double-zeta basis), it raised the repulsion by 8 to 48% at 2 to 5 eV, and moved it by up to 5% near 35 eV, and by at most 0.6% over 200 eV. So the last few eV are probably too low, and the free atom's spin needn't be the real one's."], "free_atoms_in_r²SCAN": {"Li": {"spin": 1, "highest_filled_level_eV": -3.26}, "Ta": {"spin": 3, "highest_filled_level_eV": -4.72}}, "energies_eV": [{"distance_Å": 0.125, "r²SCAN": 9209.7, "LDA": 9206.1, "PBE0": 9207.8, "ωB97M-V": 9209.0, "Hartree–Fock": 9207.2, "MP2": 9206.3, "CCSD(T)": 9206.2, "ZBL": 10083.1, "Kr–C": 9500.4, "Molière": 9104.9}, {"distance_Å": 0.15, "r²SCAN": 6576.1, "LDA": 6572.9, "PBE0": 6574.5, "ωB97M-V": 6575.4, "Hartree–Fock": 6573.3, "MP2": 6572.5, "CCSD(T)": 6572.5, "ZBL": 7289.6, "Kr–C": 6822.9, "Molière": 6554.4}, {"distance_Å": 0.2, "r²SCAN": 3636.5, "LDA": 3634.8, "PBE0": 3635.5, "ωB97M-V": 3636.2, "Hartree–Fock": 3633.4, "MP2": 3632.4, "CCSD(T)": 3632.4, "ZBL": 4188.3, "Kr–C": 3895.6, "Molière": 3782.8}, {"distance_Å": 0.25, "r²SCAN": 2200.0, "LDA": 2198.6, "PBE0": 2199.4, "ωB97M-V": 2200.1, "Hartree–Fock": 2197.6, "MP2": 2196.2, "CCSD(T)": 2196.1, "ZBL": 2613.5, "Kr–C": 2427.6, "Molière": 2408.0}, {"distance_Å": 0.3, "r²SCAN": 1431.4, "LDA": 1429.7, "PBE0": 1431.1, "ωB97M-V": 1431.9, "Hartree–Fock": 1430.4, "MP2": 1428.2, "CCSD(T)": 1428.4, "ZBL": 1724.0, "Kr–C": 1600.8, "Molière": 1636.9}, {"distance_Å": 0.35, "r²SCAN": 978.0, "LDA": 975.8, "PBE0": 978.0, "ωB97M-V": 978.8, "Hartree–Fock": 978.5, "MP2": 975.4, "CCSD(T)": 976.0, "ZBL": 1184.8, "Kr–C": 1098.7, "Molière": 1164.9}, {"distance_Å": 0.4, "r²SCAN": 688.0, "LDA": 685.1, "PBE0": 687.9, "ωB97M-V": 688.3, "Hartree–Fock": 689.7, "MP2": 685.3, "CCSD(T)": 686.1, "ZBL": 840.8, "Kr–C": 777.4, "Molière": 856.5}, {"distance_Å": 0.45, "r²SCAN": 493.6, "LDA": 490.7, "PBE0": 493.5, "ωB97M-V": 493.8, "Hartree–Fock": 496.4, "MP2": 490.9, "CCSD(T)": 492.0, "ZBL": 612.3, "Kr–C": 563.5, "Molière": 644.9}, {"distance_Å": 0.5, "r²SCAN": 360.6, "LDA": 357.9, "PBE0": 360.6, "ωB97M-V": 360.8, "Hartree–Fock": 364.0, "MP2": 358.0, "CCSD(T)": 359.3, "ZBL": 455.5, "Kr–C": 416.8, "Molière": 494.2}, {"distance_Å": 0.6, "r²SCAN": 203.1, "LDA": 200.6, "PBE0": 203.3, "ωB97M-V": 203.4, "Hartree–Fock": 206.7, "MP2": 201.1, "CCSD(T)": 202.3, "ZBL": 265.2, "Kr–C": 239.3, "Molière": 301.3}, {"distance_Å": 0.7, "r²SCAN": 121.6, "LDA": 119.1, "PBE0": 121.7, "ωB97M-V": 121.8, "Hartree–Fock": 125.3, "MP2": 120.2, "CCSD(T)": 121.2, "ZBL": 162.6, "Kr–C": 144.6, "Molière": 190.0}, {"distance_Å": 0.8, "r²SCAN": 75.47, "LDA": 73.04, "PBE0": 75.47, "ωB97M-V": 75.6, "Hartree–Fock": 78.99, "MP2": 74.45, "CCSD(T)": 75.18, "ZBL": 103.6, "Kr–C": 90.78, "Molière": 122.7}, {"distance_Å": 0.9, "r²SCAN": 47.47, "LDA": 45.16, "PBE0": 47.39, "ωB97M-V": 47.51, "Hartree–Fock": 50.71, "MP2": 46.7, "CCSD(T)": 47.27, "ZBL": 68.01, "Kr–C": 58.73, "Molière": 80.5}, {"distance_Å": 1.0, "r²SCAN": 30.03, "LDA": 27.87, "PBE0": 29.89, "ωB97M-V": 29.97, "Hartree–Fock": 32.94, "MP2": 29.38, "CCSD(T)": 29.81, "ZBL": 45.71, "Kr–C": 38.87, "Molière": 53.52}, {"distance_Å": 1.1, "r²SCAN": 19.16, "LDA": 17.16, "PBE0": 18.98, "ωB97M-V": 19.03, "Hartree–Fock": 21.8, "MP2": 18.58, "CCSD(T)": 18.91, "ZBL": 31.34, "Kr–C": 26.19, "Molière": 35.94}, {"distance_Å": 1.2, "r²SCAN": 12.44, "LDA": 10.59, "PBE0": 12.24, "ωB97M-V": 12.26, "Hartree–Fock": 14.89, "MP2": 11.92, "CCSD(T)": 12.16, "ZBL": 21.86, "Kr–C": 17.89, "Molière": 24.34}, {"distance_Å": 1.3, "r²SCAN": 8.292, "LDA": 6.591, "PBE0": 8.103, "ωB97M-V": 8.093, "Hartree–Fock": 10.59, "MP2": 7.825, "CCSD(T)": 7.995, "ZBL": 15.48, "Kr–C": 12.36, "Molière": 16.6}, {"distance_Å": 1.4, "r²SCAN": 5.725, "LDA": 4.174, "PBE0": 5.56, "ωB97M-V": 5.532, "Hartree–Fock": 7.503, "MP2": 5.303, "CCSD(T)": 5.415, "ZBL": 11.12, "Kr–C": 8.613, "Molière": 11.39}, {"distance_Å": 1.5, "r²SCAN": 4.104, "LDA": 2.699, "PBE0": 3.973, "ωB97M-V": 3.937, "Hartree–Fock": 5.441, "MP2": 3.723, "CCSD(T)": 3.788, "ZBL": 8.088, "Kr–C": 6.044, "Molière": 7.854}, {"distance_Å": 1.6, "r²SCAN": 2.923, "LDA": 1.774, "PBE0": 2.949, "ωB97M-V": 2.917, "Hartree–Fock": 3.992, "MP2": 2.7, "CCSD(T)": 2.729, "ZBL": 5.954, "Kr–C": 4.267, "Molière": 5.44}, {"distance_Å": 1.8, "r²SCAN": 0.944, "LDA": 0.378, "PBE0": 1.076, "ωB97M-V": 1.21, "Hartree–Fock": 2.102, "MP2": 1.301, "CCSD(T)": 1.167, "ZBL": 3.331, "Kr–C": 2.156, "Molière": 2.64}, {"distance_Å": 2.0, "r²SCAN": -0.178, "LDA": -0.733, "PBE0": -0.082, "ωB97M-V": 0.058, "Hartree–Fock": 0.862, "MP2": 0.218, "CCSD(T)": 0.004, "ZBL": 1.936, "Kr–C": 1.105, "Molière": 1.297}, {"distance_Å": 2.2, "r²SCAN": -0.774, "LDA": -1.32, "PBE0": -0.699, "ωB97M-V": -0.551, "Hartree–Fock": 0.219, "MP2": -0.363, "CCSD(T)": -0.613, "ZBL": 1.161, "Kr–C": 0.573, "Molière": 0.644}], "closest_approach": {"about": "The turning point of a head-on collision with that energy in the centre-of-mass frame, by interpolating each method's energies.", "values": [{"energy_eV": 1, "distance_Å": {"r²SCAN": 1.793, "LDA": 1.704, "PBE0": 1.81, "ωB97M-V": 1.83, "Hartree–Fock": 1.971, "MP2": 1.848, "CCSD(T)": 1.825, "ZBL": 2.261, "Kr–C": 2.03, "Molière": 2.074}, "formulas'_errors_in_%_of_r²SCAN's_distance": {"ZBL": 26.1, "Kr–C": 13.3, "Molière": 15.7}, "of_the_methods_but_Hartree–Fock": {"spread_in_%_of_r²SCAN's_distance": 8.1, "against_ZBL": "all stop the atoms closer together"}}, {"energy_eV": 3, "distance_Å": {"r²SCAN": 1.593, "LDA": 1.475, "PBE0": 1.595, "ωB97M-V": 1.592, "Hartree–Fock": 1.693, "MP2": 1.567, "CCSD(T)": 1.572, "ZBL": 1.838, "Kr–C": 1.703, "Molière": 1.764}, "formulas'_errors_in_%_of_r²SCAN's_distance": {"ZBL": 15.3, "Kr–C": 6.9, "Molière": 10.7}, "of_the_methods_but_Hartree–Fock": {"spread_in_%_of_r²SCAN's_distance": 7.5, "against_ZBL": "all stop the atoms closer together"}}, {"energy_eV": 10, "distance_Å": {"r²SCAN": 1.253, "LDA": 1.212, "PBE0": 1.248, "ωB97M-V": 1.248, "Hartree–Fock": 1.317, "MP2": 1.241, "CCSD(T)": 1.246, "ZBL": 1.433, "Kr–C": 1.358, "Molière": 1.435}, "formulas'_errors_in_%_of_r²SCAN's_distance": {"ZBL": 14.4, "Kr–C": 8.4, "Molière": 14.5}, "of_the_methods_but_Hartree–Fock": {"spread_in_%_of_r²SCAN's_distance": 3.3, "against_ZBL": "all stop the atoms closer together"}}, {"energy_eV": 30, "distance_Å": {"r²SCAN": 1.0, "LDA": 0.985, "PBE0": 0.999, "ωB97M-V": 1.0, "Hartree–Fock": 1.022, "MP2": 0.995, "CCSD(T)": 0.999, "ZBL": 1.112, "Kr–C": 1.065, "Molière": 1.146}, "formulas'_errors_in_%_of_r²SCAN's_distance": {"ZBL": 11.2, "Kr–C": 6.5, "Molière": 14.6}, "of_the_methods_but_Hartree–Fock": {"spread_in_%_of_r²SCAN's_distance": 1.5, "against_ZBL": "all stop the atoms closer together"}}, {"energy_eV": 100, "distance_Å": {"r²SCAN": 0.74, "LDA": 0.735, "PBE0": 0.741, "ωB97M-V": 0.741, "Hartree–Fock": 0.748, "MP2": 0.738, "CCSD(T)": 0.74, "ZBL": 0.808, "Kr–C": 0.779, "Molière": 0.848}, "formulas'_errors_in_%_of_r²SCAN's_distance": {"ZBL": 9.2, "Kr–C": 5.2, "Molière": 14.5}, "of_the_methods_but_Hartree–Fock": {"spread_in_%_of_r²SCAN's_distance": 0.7, "against_ZBL": "all stop the atoms closer together"}}, {"energy_eV": 300, "distance_Å": {"r²SCAN": 0.531, "LDA": 0.529, "PBE0": 0.531, "ωB97M-V": 0.531, "Hartree–Fock": 0.533, "MP2": 0.529, "CCSD(T)": 0.53, "ZBL": 0.576, "Kr–C": 0.558, "Molière": 0.601}, "formulas'_errors_in_%_of_r²SCAN's_distance": {"ZBL": 8.6, "Kr–C": 5.1, "Molière": 13.2}, "of_the_methods_but_Hartree–Fock": {"spread_in_%_of_r²SCAN's_distance": 0.3, "against_ZBL": "all stop the atoms closer together"}}, {"energy_eV": 1000, "distance_Å": {"r²SCAN": 0.347, "LDA": 0.3467, "PBE0": 0.347, "ωB97M-V": 0.3471, "Hartree–Fock": 0.347, "MP2": 0.3466, "CCSD(T)": 0.3467, "ZBL": 0.3742, "Kr–C": 0.3632, "Molière": 0.3743}, "formulas'_errors_in_%_of_r²SCAN's_distance": {"ZBL": 7.9, "Kr–C": 4.7, "Molière": 7.9}, "of_the_methods_but_Hartree–Fock": {"spread_in_%_of_r²SCAN's_distance": 0.1, "against_ZBL": "all stop the atoms closer together"}}, {"energy_eV": 3000, "distance_Å": {"r²SCAN": 0.2182, "LDA": 0.2182, "PBE0": 0.2182, "ωB97M-V": 0.2182, "Hartree–Fock": 0.2182, "MP2": 0.2181, "CCSD(T)": 0.2181, "ZBL": 0.2347, "Kr–C": 0.2267, "Molière": 0.2246}, "formulas'_errors_in_%_of_r²SCAN's_distance": {"ZBL": 7.5, "Kr–C": 3.9, "Molière": 2.9}, "of_the_methods_but_Hartree–Fock": {"spread_in_%_of_r²SCAN's_distance": 0.1, "against_ZBL": "all stop the atoms closer together"}}]}, "momentum_transfer_cross_section": {"about": "The classical scattering integral of 1 − cos θ over the impact area, at that energy in the centre-of-mass frame, by our own quadrature. A calculated curve counts only where it's positive, so the pair's attraction is left out. The nuclear stopping is the energy that the moving atom loses to one at rest, integrated over the impact area, and so is that area times half its loss in a head-on collision. It's for the elements' mean masses, and leaves out electronic stopping.", "values": [{"energy_eV": 100, "area_Å²": {"r²SCAN": 2.1, "LDA": 2.07, "PBE0": 2.1, "ωB97M-V": 2.1, "Hartree–Fock": 2.16, "MP2": 2.09, "CCSD(T)": 2.1, "ZBL": 2.52, "Kr–C": 2.34, "Molière": 2.76}, "formulas'_errors_in_%_of_r²SCAN's_area": {"ZBL": 19.8, "Kr–C": 11.0, "Molière": 31.0}, "nuclear_stopping": {"Li on Ta": {"energy_in_the_laboratory_eV": 104, "eV_Å²": {"r²SCAN": 15.5, "ZBL": 18.6}}, "Ta on Li": {"energy_in_the_laboratory_eV": 2707, "eV_Å²": {"r²SCAN": 405.0, "ZBL": 486.0}}}}, {"energy_eV": 300, "area_Å²": {"r²SCAN": 1.13, "LDA": 1.12, "PBE0": 1.13, "ωB97M-V": 1.13, "Hartree–Fock": 1.14, "MP2": 1.12, "CCSD(T)": 1.13, "ZBL": 1.34, "Kr–C": 1.25, "Molière": 1.47}, "formulas'_errors_in_%_of_r²SCAN's_area": {"ZBL": 18.2, "Kr–C": 10.5, "Molière": 30.4}, "nuclear_stopping": {"Li on Ta": {"energy_in_the_laboratory_eV": 312, "eV_Å²": {"r²SCAN": 25.0, "ZBL": 29.6}}, "Ta on Li": {"energy_in_the_laboratory_eV": 8122, "eV_Å²": {"r²SCAN": 653.0, "ZBL": 772.0}}}}, {"energy_eV": 1000, "area_Å²": {"r²SCAN": 0.511, "LDA": 0.51, "PBE0": 0.511, "ωB97M-V": 0.512, "Hartree–Fock": 0.512, "MP2": 0.51, "CCSD(T)": 0.51, "ZBL": 0.595, "Kr–C": 0.561, "Molière": 0.623}, "formulas'_errors_in_%_of_r²SCAN's_area": {"ZBL": 16.5, "Kr–C": 9.7, "Molière": 21.9}, "nuclear_stopping": {"Li on Ta": {"energy_in_the_laboratory_eV": 1038, "eV_Å²": {"r²SCAN": 37.8, "ZBL": 44.0}}, "Ta on Li": {"energy_in_the_laboratory_eV": 27073, "eV_Å²": {"r²SCAN": 985.0, "ZBL": 1150.0}}}}, {"energy_eV": 3000, "area_Å²": {"r²SCAN": 0.216, "LDA": 0.216, "PBE0": 0.216, "ωB97M-V": 0.216, "Hartree–Fock": 0.216, "MP2": 0.216, "CCSD(T)": 0.216, "ZBL": 0.252, "Kr–C": 0.237, "Molière": 0.242}, "formulas'_errors_in_%_of_r²SCAN's_area": {"ZBL": 16.4, "Kr–C": 9.3, "Molière": 11.8}, "nuclear_stopping": {"Li on Ta": {"energy_in_the_laboratory_eV": 3115, "eV_Å²": {"r²SCAN": 48.0, "ZBL": 55.8}}, "Ta on Li": {"energy_in_the_laboratory_eV": 81220, "eV_Å²": {"r²SCAN": 1250.0, "ZBL": 1460.0}}}}]}, "electronic_states": {"about": "In r²SCAN. The screening is the energy as a share of the bare nuclei's repulsion. The spin is the excess of electrons with one spin over those with the other, or 2S. Where S² is well over S(S + 1), the determinant mixes several spin states, and its spin needn't be the true ground state's. Other methods' spins are given where their lowest configuration's differs. A dipole is positive if the second atom's end is. The next configuration's energy is over the lowest's, and is given only where one that was run lies within 1 eV. It has to differ in its numbers of σ, π, δ or φ electrons, or of doubly filled orbitals.", "values": [{"distance_Å": 0.125, "screening": 0.365, "electrons": "27 σ, 31 π, 14 δ, 4 φ", "spin": 4, "S²": 6.0, "highest_filled_level_eV": -4.27, "dipole_D": 0.03, "next_configuration_eV": 0.01, "starts_tried": 21}, {"distance_Å": 0.15, "screening": 0.313, "electrons": "28 σ, 30 π, 14 δ, 4 φ", "spin": 4, "S²": 6.03, "highest_filled_level_eV": -5.02, "dipole_D": 0.44, "next_configuration_eV": 0.03, "starts_tried": 21}, {"distance_Å": 0.2, "screening": 0.231, "electrons": "28 σ, 30 π, 14 δ, 4 φ", "spin": 4, "S²": 6.03, "highest_filled_level_eV": -5.01, "dipole_D": 0.54, "next_configuration_eV": 0.04, "starts_tried": 21}, {"distance_Å": 0.25, "screening": 0.174, "electrons": "28 σ, 30 π, 14 δ, 4 φ", "spin": 4, "S²": 6.03, "highest_filled_level_eV": -5.07, "dipole_D": 0.7, "next_configuration_eV": 0.05, "starts_tried": 21}, {"distance_Å": 0.3, "screening": 0.136, "electrons": "28 σ, 30 π, 14 δ, 4 φ", "spin": 4, "S²": 6.03, "highest_filled_level_eV": -5.15, "dipole_D": 0.9, "spin_in_other_methods": {"LDA": 2}, "next_configuration_eV": 0.12, "starts_tried": 21}, {"distance_Å": 0.35, "screening": 0.109, "electrons": "28 σ, 30 π, 14 δ, 4 φ", "spin": 4, "S²": 6.03, "highest_filled_level_eV": -5.23, "dipole_D": 1.11, "spin_in_other_methods": {"LDA": 0}, "next_configuration_eV": 0.07, "starts_tried": 30}, {"distance_Å": 0.4, "screening": 0.0873, "electrons": "28 σ, 31 π, 13 δ, 4 φ", "spin": 2, "S²": 2.29, "highest_filled_level_eV": -5.43, "dipole_D": 0.77, "spin_in_other_methods": {"LDA": 0, "PBE0": 0, "ωB97M-V": 0, "Hartree–Fock": 4, "MP2": 0, "CCSD(T)": 0}, "next_configuration_eV": 0.13, "starts_tried": 18}, {"distance_Å": 0.45, "screening": 0.0704, "electrons": "28 σ, 32 π, 12 δ, 4 φ", "spin": 0, "S²": 0.0, "highest_filled_level_eV": -5.59, "dipole_D": 0.71, "spin_in_other_methods": {"Hartree–Fock": 4}, "next_configuration_eV": 0.26, "starts_tried": 16}, {"distance_Å": 0.5, "screening": 0.0572, "electrons": "28 σ, 32 π, 12 δ, 4 φ", "spin": 0, "S²": 0.0, "highest_filled_level_eV": -5.69, "dipole_D": 0.92, "next_configuration_eV": 0.59, "starts_tried": 14}, {"distance_Å": 0.6, "screening": 0.0387, "electrons": "28 σ, 32 π, 12 δ, 4 φ", "spin": 0, "S²": 0.0, "highest_filled_level_eV": -5.45, "dipole_D": 1.4, "starts_tried": 14}, {"distance_Å": 0.7, "screening": 0.027, "electrons": "28 σ, 32 π, 12 δ, 4 φ", "spin": 0, "S²": 0.0, "highest_filled_level_eV": -5.28, "dipole_D": 1.79, "starts_tried": 14}, {"distance_Å": 0.8, "screening": 0.0191, "electrons": "28 σ, 32 π, 12 δ, 4 φ", "spin": 0, "S²": 0.0, "highest_filled_level_eV": -5.15, "dipole_D": 1.96, "starts_tried": 16}, {"distance_Å": 0.9, "screening": 0.0135, "electrons": "28 σ, 32 π, 12 δ, 4 φ", "spin": 0, "S²": 0.0, "highest_filled_level_eV": -5.05, "dipole_D": 1.91, "starts_tried": 16}, {"distance_Å": 1.0, "screening": 0.00952, "electrons": "28 σ, 32 π, 12 δ, 4 φ", "spin": 0, "S²": 0.0, "highest_filled_level_eV": -4.95, "dipole_D": 1.68, "next_configuration_eV": 0.96, "starts_tried": 16}, {"distance_Å": 1.1, "screening": 0.00668, "electrons": "28 σ, 32 π, 12 δ, 4 φ", "spin": 0, "S²": 0.0, "highest_filled_level_eV": -4.85, "dipole_D": 1.33, "next_configuration_eV": 0.77, "starts_tried": 17}, {"distance_Å": 1.2, "screening": 0.00473, "electrons": "28 σ, 32 π, 12 δ, 4 φ", "spin": 0, "S²": 0.0, "highest_filled_level_eV": -4.76, "dipole_D": 0.91, "next_configuration_eV": 0.58, "starts_tried": 17}, {"distance_Å": 1.3, "screening": 0.00342, "electrons": "28 σ, 32 π, 12 δ, 4 φ", "spin": 0, "S²": 0.0, "highest_filled_level_eV": -4.67, "dipole_D": 0.45, "spin_in_other_methods": {"Hartree–Fock": 6}, "next_configuration_eV": 0.41, "starts_tried": 17}, {"distance_Å": 1.4, "screening": 0.00254, "electrons": "28 σ, 32 π, 12 δ, 4 φ", "spin": 0, "S²": 0.0, "highest_filled_level_eV": -4.57, "dipole_D": -0.01, "spin_in_other_methods": {"Hartree–Fock": 6}, "next_configuration_eV": 0.25, "starts_tried": 20}, {"distance_Å": 1.5, "screening": 0.00195, "electrons": "28 σ, 32 π, 12 δ, 4 φ", "spin": 0, "S²": 0.0, "highest_filled_level_eV": -4.44, "dipole_D": -0.44, "spin_in_other_methods": {"Hartree–Fock": 6}, "next_configuration_eV": 0.1, "starts_tried": 20}, {"distance_Å": 1.6, "screening": 0.00148, "electrons": "29 σ, 30 π, 13 δ, 4 φ", "spin": 4, "S²": 6.17, "highest_filled_level_eV": -3.87, "dipole_D": -2.26, "spin_in_other_methods": {"LDA": 0, "PBE0": 0, "ωB97M-V": 0, "Hartree–Fock": 6, "MP2": 0, "CCSD(T)": 0}, "next_configuration_eV": 0.12, "starts_tried": 30}, {"distance_Å": 1.8, "screening": 0.000539, "electrons": "29 σ, 30 π, 13 δ, 4 φ", "spin": 4, "S²": 6.09, "highest_filled_level_eV": -3.84, "dipole_D": -2.43, "next_configuration_eV": 0.37, "starts_tried": 26}, {"distance_Å": 2.0, "screening": -0.000113, "electrons": "29 σ, 30 π, 13 δ, 4 φ", "spin": 4, "S²": 6.06, "highest_filled_level_eV": -3.68, "dipole_D": -2.83, "next_configuration_eV": 0.52, "starts_tried": 21}, {"distance_Å": 2.2, "screening": -0.00054, "electrons": "29 σ, 30 π, 13 δ, 4 φ", "spin": 4, "S²": 6.06, "highest_filled_level_eV": -3.48, "dipole_D": -3.26, "next_configuration_eV": 0.49, "starts_tried": 20}]}, "convergence_with_the_basis": [{"distance_Å": 0.2, "r²SCAN_eV": {"double_zeta": 3650.6, "triple_zeta": 3636.5, "quadruple_zeta": 3633.0}, "triple_over_quadruple_in_%": 0.1}, {"distance_Å": 0.5, "r²SCAN_eV": {"double_zeta": 362.6, "triple_zeta": 360.6, "quadruple_zeta": 360.2}, "triple_over_quadruple_in_%": 0.1}, {"distance_Å": 1.0, "r²SCAN_eV": {"double_zeta": 30.28, "triple_zeta": 30.03, "quadruple_zeta": 29.97}, "triple_over_quadruple_in_%": 0.2}, {"distance_Å": 1.6, "r²SCAN_eV": {"double_zeta": 3.007, "triple_zeta": 2.923, "quadruple_zeta": 2.915}, "triple_over_quadruple_in_%": 0.3}], "against_VASP": {"about": "How close VASP's PAW files can come. These are other runs than those above: r²SCAN without spin and with Fermi smearing of 0.3 eV, for the pair and its atoms, so that both codes treat spin and occupations alike. The values are free energies. VASP had its PBE-made files, a cubic box of 11 Å and the stated cutoff. Its error is against PySCF with all electrons, and includes those of its frozen cores, its overlapping spheres, its cutoff and its box, and that of PySCF's basis. The box's reached 3.5% in tests with Cs, at 3 eV. VASP's error is given as a percentage only where the all-electron repulsion is over 3 eV. A null is a run that didn't converge or finish, as VASP's may not where its spheres overlap far.", "values": [{"distance_Å": 0.7, "all_electrons_eV": 120.7, "VASP_eV": {"Li and Ta at 400 eV": 23.05, "Li_sv and Ta_pv at 500 eV": 81.77, "Li_AE_GW and Ta_sv_GW at 900 eV": 131.5}, "error_in_%": {"Li and Ta at 400 eV": -80.9, "Li_sv and Ta_pv at 500 eV": -32.3, "Li_AE_GW and Ta_sv_GW at 900 eV": 8.9}}, {"distance_Å": 0.8, "all_electrons_eV": 74.55, "VASP_eV": {"Li and Ta at 400 eV": 15.09, "Li_sv and Ta_pv at 500 eV": 41.93, "Li_AE_GW and Ta_sv_GW at 900 eV": 79.82}, "error_in_%": {"Li and Ta at 400 eV": -79.8, "Li_sv and Ta_pv at 500 eV": -43.8, "Li_AE_GW and Ta_sv_GW at 900 eV": 7.1}}, {"distance_Å": 0.9, "all_electrons_eV": 46.55, "VASP_eV": {"Li and Ta at 400 eV": 10.35, "Li_sv and Ta_pv at 500 eV": 22.01, "Li_AE_GW and Ta_sv_GW at 900 eV": 48.27}, "error_in_%": {"Li and Ta at 400 eV": -77.8, "Li_sv and Ta_pv at 500 eV": -52.7, "Li_AE_GW and Ta_sv_GW at 900 eV": 3.7}}, {"distance_Å": 1.0, "all_electrons_eV": 29.1, "VASP_eV": {"Li and Ta at 400 eV": 7.454, "Li_sv and Ta_pv at 500 eV": 14.54, "Li_AE_GW and Ta_sv_GW at 900 eV": 29.36}, "error_in_%": {"Li and Ta at 400 eV": -74.4, "Li_sv and Ta_pv at 500 eV": -50.0, "Li_AE_GW and Ta_sv_GW at 900 eV": 0.9}}, {"distance_Å": 1.1, "all_electrons_eV": 18.21, "VASP_eV": {"Li and Ta at 400 eV": 5.547, "Li_sv and Ta_pv at 500 eV": 13.45, "Li_AE_GW and Ta_sv_GW at 900 eV": 18.14}, "error_in_%": {"Li and Ta at 400 eV": -69.5, "Li_sv and Ta_pv at 500 eV": -26.2, "Li_AE_GW and Ta_sv_GW at 900 eV": -0.4}}, {"distance_Å": 1.2, "all_electrons_eV": 11.46, "VASP_eV": {"Li and Ta at 400 eV": 4.202, "Li_sv and Ta_pv at 500 eV": 11.86, "Li_AE_GW and Ta_sv_GW at 900 eV": 11.44}, "error_in_%": {"Li and Ta at 400 eV": -63.3, "Li_sv and Ta_pv at 500 eV": 3.6, "Li_AE_GW and Ta_sv_GW at 900 eV": -0.1}}, {"distance_Å": 1.3, "all_electrons_eV": 7.28, "VASP_eV": {"Li and Ta at 400 eV": 3.208, "Li_sv and Ta_pv at 500 eV": 8.064, "Li_AE_GW and Ta_sv_GW at 900 eV": 7.352}, "error_in_%": {"Li and Ta at 400 eV": -55.9, "Li_sv and Ta_pv at 500 eV": 10.8, "Li_AE_GW and Ta_sv_GW at 900 eV": 1.0}}, {"distance_Å": 1.4, "all_electrons_eV": 4.679, "VASP_eV": {"Li and Ta at 400 eV": 2.434, "Li_sv and Ta_pv at 500 eV": 5.133, "Li_AE_GW and Ta_sv_GW at 900 eV": 4.771}, "error_in_%": {"Li and Ta at 400 eV": -48.0, "Li_sv and Ta_pv at 500 eV": 9.7, "Li_AE_GW and Ta_sv_GW at 900 eV": 2.0}}, {"distance_Å": 1.5, "all_electrons_eV": 3.02, "VASP_eV": {"Li and Ta at 400 eV": 1.802, "Li_sv and Ta_pv at 500 eV": 3.196, "Li_AE_GW and Ta_sv_GW at 900 eV": 3.09}, "error_in_%": {"Li and Ta at 400 eV": -40.3, "Li_sv and Ta_pv at 500 eV": 5.8, "Li_AE_GW and Ta_sv_GW at 900 eV": 2.3}}, {"distance_Å": 1.6, "all_electrons_eV": 1.911, "VASP_eV": {"Li and Ta at 400 eV": 1.26, "Li_sv and Ta_pv at 500 eV": 1.962, "Li_AE_GW and Ta_sv_GW at 900 eV": 1.955}}, {"distance_Å": 1.8, "all_electrons_eV": 0.528, "VASP_eV": {"Li and Ta at 400 eV": 0.349, "Li_sv and Ta_pv at 500 eV": 0.527, "Li_AE_GW and Ta_sv_GW at 900 eV": 0.548}}]}, "run_times": ["a free atom's levels in PySCF, in r²SCAN and then Hartree–Fock, to choose its frozen core, 2 runs (1 atoms): 3 to 37 s each on 16 vCPUs (AMD EPYC).", "all-electron runs of a free atom in PySCF: a search of its configurations in r²SCAN, and then LDA, PBE0, ωB97M-V, Hartree–Fock, MP2 and CCSD(T), 2 runs (1 atoms): 7 to 904 s each on 16 vCPUs (AMD EPYC).", "all-electron runs of the pair at each distance in PySCF: a search of its configurations in r²SCAN, and then LDA, PBE0, ωB97M-V, Hartree–Fock, MP2 and CCSD(T) (2 atoms): 4,861 s on 32 vCPUs (AMD EPYC).", "a search of the pair's configurations, in all-electron Hartree–Fock in PySCF (2 atoms): 1,974 s on 16 vCPUs (AMD EPYC).", "all-electron runs of a free atom in PySCF, from each high-spin filling of its s and d orbitals: r²SCAN, LDA, PBE0, ωB97M-V, Hartree–Fock, MP2 and CCSD(T) (1 atoms): 294 s on 16 vCPUs (AMD EPYC).", "all-electron r²SCAN single points without spin in PySCF, of the pair and its atoms (2 atoms): 88 s on 16 vCPUs (AMD EPYC)."]}